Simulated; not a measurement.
{"formula": "SnTeS4", "space_group": "C2/m", "property": "one free layer's structure and bands, and the energy to peel it off the crystal", "method": {"name": "r²SCAN+rVV10, with HSE06 for the gap that is marked so", "program": "dft", "known_error": "In our tests its exfoliation energies lay within the wide scatter of measurements for three crystals and 35% under the one measurement for a fourth, the gaps of 11 monolayers were on average a fifth narrower than tunnelling spectra give on a substrate (which itself narrows them), and the ionisation energies of three dichalcogenides were within 0.15 eV of the usual values on a substrate, so that with the narrow gaps their affinities came out 0.4 to 0.6 eV too large, while wide-gap BN's ionisation energy was 1.5 eV too small. Those tests were all without HSE06."}, "notes": ["Here k is in the reciprocal vectors of the layer's cell.", "The layer's other figures leave out spin–orbit coupling.", "The shortest contact between the crystal's layers is S–S.", "The layer was relaxed with about 14 Å of vacuum between its images, keeping its symmetry, and wasn't tested for distortions or unstable vibrations. Its cell is converged to about 0.3% by its stress, with any steps made between relaxations in fixed cells.", "The space group and the ground state are the bulk crystal's, as are the sizes of the errors in the later notes, though their warnings about the method hold for the layer too.", "The remaining notes are on the crystal's structure and ground state.", "Without spin–orbit coupling, a narrow gap in r²SCAN+rVV10 of a compound of Sb, Te, Hg or Tl can be too wide as well as too narrow."], "caution": "Some of these results are doubtful; see the notes after them.", "values": {"exfoliation_energy_meV_per_Å2": 16.9, "exfoliation_energy_meV_per_atom": 68, "layer_band_gap_eV": 1.01, "layer_gap_is_direct": false, "layer_least_direct_gap_eV": 1.27, "layer_valence_top_at": "a point near k = (0.14, 0.5)", "layer_conduction_bottom_at": "S", "layer_band_gap_hse06_eV": 1.43, "layer_band_gap_with_spin_orbit_eV": 1.01, "layer_ionisation_energy_eV": 6.12, "layer_electron_affinity_eV": 5.11, "layer_magnetic_order": "none", "layer_thickness_between_outermost_nuclei_Å": 3.05, "layer_strain_when_freed_percent": {"least": -0.2, "greatest": -0.1}, "layer_spacing_in_the_crystal_Å": 5.96, "shortest_contact_between_layers_Å": 3.65}, "structure": {"free_layer": {"layer_group_in_its_standard_setting": "p2/m11", "cell": {"a": 3.718, "b": 6.471, "gamma": 90.0}, "columns": ["element", "x", "y", "height_Å"], "atoms": [["Sn", 0.0, 0.0, 0.0], ["Te", 0.5, 0.5, 0.0], ["S", 0.0, 0.6791, -1.523], ["S", 0.5, 0.1557, -1.483], ["S", 0.5, 0.8443, 1.483], ["S", 0.0, 0.3209, 1.523]], "relaxed_in": "r²SCAN+rVV10"}, "bulk_crystal": {"cell": {"a": 12.119, "b": 3.724, "c": 6.48, "beta": 100.16}, "sites": [["Sn", "2a", 0, 0, 0], ["Te", "2d", 0, 0.5, 0.5], ["S", "4i", 0.1277, 0, 0.3634], ["S", "4i", 0.3757, 0, 0.1148]], "relaxed_in": "r²SCAN+rVV10", "starting_structure": "a calculated one from the Open Quantum Materials Database"}}, "ground_state": {"method": "r²SCAN+rVV10", "program": "dft", "energy_above_hull_meV_per_atom": 56, "magnetic_order": "none"}, "notes_on_the_results": {"notes": ["Where the edges lie is less sure than the gap, since other valleys may come close.", "In HSE06, by the DFT code, at the same positions and without spin–orbit coupling, the layer's gap is 1.43 eV, indirect by 0.23 eV. The crystal's gap in HSE06 is 1.15 eV.", "In the DFT code's r²SCAN+rVV10, the layer's gap is 1.01 eV with spin–orbit coupling and 1.01 eV without.", "The remaining notes are on the crystal's structure and ground state.", "The crystal's relaxation began in space group P-1 with 6 atoms in the primitive cell, and ended within 0.03 Å of the higher symmetry of space group C2/m."]}, "run_times": {"this_property": ["r²SCAN+rVV10 single point, 9 runs (6 atoms): from 4 s (16 k-points, cell with vacuum) to 14 s (315 k-points) on 4 vCPUs, summing to 99 s.", "r²SCAN+rVV10 single point (6 atoms, 315 k-points): 7 s on 16 vCPUs (Intel Xeon).", "r²SCAN+rVV10 relaxation in a fixed cell, 4 runs (6 atoms, 45 k-points, cell with vacuum, 4 steps): 6 to 8 s each on 16 vCPUs (Intel Xeon), summing to 28 s.", "r²SCAN+rVV10 single point with band energies, 4 runs (6 atoms, 24 k-points, cell with vacuum): from 5 s (bands at 69 k-points) to 9 s (bands at 93 k-points) on 16 vCPUs (Intel Xeon), summing to 28 s.", "r²SCAN+rVV10 single point with band energies, 2 runs (6 atoms, 24 k-points, bands at 15 k-points, cell with vacuum): 6 to 7 s each on 4 vCPUs (AMD EPYC).", "HSE06 single point with band energies (6 atoms, 50 k-points, bands at 6 k-points): 20 s on 32 vCPUs (Intel Xeon).", "HSE06 single point with band energies (6 atoms, 135 k-points, bands at 7 k-points): 15 s on 16 vCPUs (Intel Xeon).", "r²SCAN+rVV10+SOC single point with band energies (6 atoms, 16 k-points, bands at 15 k-points, cell with vacuum): 7 s on 16 vCPUs (Intel Xeon).", "Together these used 41 vCPU-minutes."]}}